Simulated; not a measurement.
{"material": "amorphous La₀.₉Sc₀.₁O₁.₅ on Si", "family": "amorphous insulators on silicon, germanium and other cubic channels", "design": {"channel": "Si", "host": "La", "guest": "Sc", "share": 0.1, "nitrogen": 0}, "what": "one periodic stack of amorphous La₀.₉Sc₀.₁O₁.₅ and Si(001), with two interfaces", "formula": "La36Sc4O76Si88", "method": "A stack is periodic, with two abrupt interfaces on Si(001), and has no native oxide, interlayer, hydrogen or fixed charge. The insulator has just enough extra anions to take the electrons of the faces' cut bonds. The insulator was melted and quenched between the faces by the learned potential PET-MAD, with every mass set to 25 u, under restraints that keep the channel whole, its back bonds free of anions, the anions apart and the film unpolarised. Then r²SCAN relaxed it for up to about eight steps at one k-point, with the channel's inner planes held, and lined up the two sides by the potentials at their atoms. The insulator's edges are medians over 6 cells of the glass alone, which PET-MAD quenched and r²SCAN relaxed. They are from PBE0 with 1/ε∞ of exact exchange, in one snapshot of PET-MAD's zero-point and 300 K vibrations. The channel's edges are HSE06's at r²SCAN's lattice, with the valence edge raised as spin–orbit coupling raises r²SCAN's. The code is our DFT code, but for the channel's lattice and spin–orbit shift and the glass's ε∞, which are VASP's.", "check_against_measurements": {"summary": "This method failed its check, against internal photoemission from one group on 12 channels and photoemission from seven groups on silicon. Between channels, a change in the insulator's conduction edge over the channel's valence edge was 0.68 eV off (root mean square), where 0.5 was allowed and predicting no change gives 0.70. A change of insulator was 0.69 eV off for electrons, against 0.64, and 0.87 for holes, against 0.92. Without silica, both were about twice as far off as predicting no change. Against internal photoemission, the conduction edges of insulators other than silica lay 0.5 eV too low on silicon, on average, and 0.5 eV too high on germanium. Barriers for holes were 0.7 eV too high on average, and Al₂O₃'s and HfO₂'s on silicon 0.9 to 2.3 eV too high. Nine of the alloy channels weren't compared, SiGe among them. The channel's gap, which the barrier for electrons subtracts, is unchecked, as are the density, the permittivity and the bonds.", "properties": {}}, "caveats": ["The potential feels no long-range field, and it sets where the ions near the interface end up, and so the interface's dipole. Melting eight pairs again in r²SCAN moved their mean barriers by up to 0.7 eV, and the standard errors leave that out.", "A stack has a gap if r²SCAN gives it over 0.3 eV at its one k-point. The others are averaged in, and the mean is unsound if they are the majority.", "By our own rule, a cell is partly crystallised if its cations' strongest Bragg peak is over half a perfect crystal's. Glassy ones have 0.15 to 0.4 of it, and some lie between.", "The hybrid's gaps of these glasses can miss those of real films by about 2 eV either way. Silica's is 9.9 eV against a measured 8.9 (Afanas'ev and Stesmans, 2000)."], "against_photoemission": "This very pair wasn't compared. In the check's LaScO₃ on Si, the insulator's conduction edge over the channel's valence edge is 0.18 eV below one group's measured value, and the barrier for holes is within 0.1 eV of what follows from that group's gap of the insulator. This design may miss by another amount.", "this_stack": {"electron_barrier_ev": 1.421, "hole_barrier_ev": 2.454, "r2scan_gap_at_one_k_point_ev": 1.212}, "mean_of_all_stacks": {"electron_barrier_ev": 1.607, "hole_barrier_ev": 2.267, "percent_with_a_gap": 100.0}, "partly_crystallised": false, "strongest_bragg_peak_of_the_cations": 0.411, "mean_atom_of_the_channel_faces": {"bonds_to_insulator_anions": 2.0, "bonds_to_insulator_cations": 0.0, "bonds_along_the_face": 0.0, "share_with_under_four_bonds": 0.0}, "largest_force_left_ev_angstrom": 0.082, "quench_ps": 13.8, "structure_from_learned_potential": {"lattice_angstrom": [[10.88, 0.0, 0.0], [0.0, 10.88, 0.0], [0.0, 0.0, 31.97]], "sites_fractional": [["Si", 0.9799, 0.9905, 0.4265], ["Si", 0.2695, 0.2702, 0.4195], ["Si", 0.9935, 0.4786, 0.4198], ["Si", 0.2785, 0.7723, 0.4314], ["Si", 0.4768, 0.994, 0.4318], ["Si", 0.7749, 0.27, 0.4256], ["Si", 0.4825, 0.4837, 0.4203], ["Si", 0.7932, 0.7625, 0.4324], ["Si", 0.1284, 0.3727, 0.3773], ["Si", 0.379, 0.1221, 0.382], ["Si", 0.1301, 0.8778, 0.3876], ["Si", 0.3749, 0.633, 0.383], ["Si", 0.6305, 0.3744, 0.3834], ["Si", 0.8716, 0.1237, 0.3822], ["Si", 0.6308, 0.8751, 0.3928], ["Si", 0.882, 0.628, 0.3828], ["Si", 0.9985, 0.2457, 0.339], ["Si", 0.2486, 0.9995, 0.3411], ["Si", 0.0074, 0.7541, 0.3415], ["Si", 0.2529, 0.5062, 0.3392], ["Si", 0.5039, 0.25, 0.3405], ["Si", 0.7443, 0.9963, 0.3425], ["Si", 0.5073, 0.7563, 0.3431], ["Si", 0.7522, 0.5037, 0.3408], ["Si", 0.125, 0.125, 0.2978], ["Si", 0.375, 0.375, 0.2978], ["Si", 0.125, 0.625, 0.2978], ["Si", 0.375, 0.875, 0.2978], ["Si", 0.625, 0.125, 0.2978], ["Si", 0.875, 0.375, 0.2978], ["Si", 0.625, 0.625, 0.2978], ["Si", 0.875, 0.875, 0.2978], ["Si", 0.0, 0.0, 0.2552], ["Si", 0.25, 0.25, 0.2552], ["Si", 0.0, 0.5, 0.2552], ["Si", 0.25, 0.75, 0.2552], ["Si", 0.5, 0.0, 0.2552], ["Si", 0.75, 0.25, 0.2552], ["Si", 0.5, 0.5, 0.2552], ["Si", 0.75, 0.75, 0.2552], ["Si", 0.125, 0.375, 0.2127], ["Si", 0.375, 0.125, 0.2127], ["Si", 0.125, 0.875, 0.2127], ["Si", 0.375, 0.625, 0.2127], ["Si", 0.625, 0.375, 0.2127], ["Si", 0.875, 0.125, 0.2127], ["Si", 0.625, 0.875, 0.2127], ["Si", 0.875, 0.625, 0.2127], ["Si", 0.0, 0.25, 0.1702], ["Si", 0.25, 0.0, 0.1702], ["Si", 0.0, 0.75, 0.1702], ["Si", 0.25, 0.5, 0.1702], ["Si", 0.5, 0.25, 0.1702], ["Si", 0.75, 0.0, 0.1702], ["Si", 0.5, 0.75, 0.1702], ["Si", 0.75, 0.5, 0.1702], ["Si", 0.125, 0.125, 0.1276], ["Si", 0.375, 0.375, 0.1276], ["Si", 0.125, 0.625, 0.1276], ["Si", 0.375, 0.875, 0.1276], ["Si", 0.625, 0.125, 0.1276], ["Si", 0.875, 0.375, 0.1276], ["Si", 0.625, 0.625, 0.1276], ["Si", 0.875, 0.875, 0.1276], ["Si", 0.0085, 0.9957, 0.086], ["Si", 0.2487, 0.2479, 0.0837], ["Si", 0.0017, 0.5007, 0.0844], ["Si", 0.2558, 0.7416, 0.0841], ["Si", 0.501, 0.0004, 0.0832], ["Si", 0.7523, 0.2471, 0.0853], ["Si", 0.5038, 0.5011, 0.0837], ["Si", 0.7431, 0.7525, 0.0838], ["Si", 0.1301, 0.3794, 0.0403], ["Si", 0.3681, 0.1167, 0.0399], ["Si", 0.1265, 0.863, 0.0431], ["Si", 0.3857, 0.6265, 0.0377], ["Si", 0.6285, 0.3713, 0.0421], ["Si", 0.8898, 0.1274, 0.0454], ["Si", 0.6263, 0.8817, 0.0373], ["Si", 0.8665, 0.6208, 0.0434], ["Si", 0.9882, 0.2688, 0.9993], ["Si", 0.2597, 0.9656, 0.9977], ["Si", 0.9738, 0.762, 0.0031], ["Si", 0.2778, 0.4797, 0.997], ["Si", 0.4828, 0.263, 0.0022], ["Si", 0.7869, 0.9928, 0.0018], ["Si", 0.4848, 0.7757, 0.9918], ["Si", 0.7715, 0.4753, 0.9981], ["La", 0.6381, 0.1084, 0.9052], ["La", 0.5227, 0.8513, 0.694], ["O", 0.7779, 0.0758, 0.9602], ["La", 0.9613, 0.0852, 0.6172], ["O", 0.7826, 0.3817, 0.675], ["Sc", 0.427, 0.8392, 0.8981], ["O", 0.1238, 0.4352, 0.5409], ["O", 0.4239, 0.0242, 0.8978], ["Sc", 0.3343, 0.1368, 0.5055], ["La", 0.9742, 0.0011, 0.9161], ["O", 0.6012, 0.2575, 0.7429], ["O", 0.8372, 0.2141, 0.5673], ["O", 0.291, 0.2214, 0.7934], ["O", 0.9303, 0.9281, 0.5702], ["O", 0.6512, 0.6892, 0.663], ["O", 0.4111, 0.0814, 0.6909], ["La", 0.1249, 0.6361, 0.9036], ["O", 0.8921, 0.8745, 0.442], ["O", 0.3081, 0.9918, 0.5417], ["O", 0.2384, 0.5214, 0.9507], ["La", 0.9089, 0.3479, 0.903], ["O", 0.936, 0.8512, 0.6581], ["O", 0.6413, 0.3944, 0.5649], ["O", 0.2692, 0.7732, 0.879], ["La", 0.2541, 0.183, 0.916], ["O", 0.6943, 0.3271, 0.884], ["O", 0.183, 0.0127, 0.9579], ["O", 0.9039, 0.1513, 0.8699], ["O", 0.2199, 0.2318, 0.4659], ["O", 0.6747, 0.9606, 0.6595], ["La", 0.899, 0.6012, 0.8071], ["O", 0.625, 0.1055, 0.8296], ["La", 0.5446, 0.6609, 0.8055], ["Sc", 0.1583, 0.3972, 0.6612], ["La", 0.6887, 0.3079, 0.8071], ["O", 0.3809, 0.3694, 0.9854], ["O", 0.8796, 0.3718, 0.9844], ["O", 0.9936, 0.8118, 0.8806], ["O", 0.0349, 0.2225, 0.9534], ["O", 0.5114, 0.5358, 0.4667], ["La", 0.2572, 0.6346, 0.7374], ["O", 0.9282, 0.5507, 0.8788], ["O", 0.2405, 0.7117, 0.476], ["O", 0.7022, 0.5246, 0.7774], ["O", 0.8546, 0.1244, 0.6817], ["La", 0.5325, 0.4323, 0.9157], ["O", 0.5005, 0.3881, 0.6727], ["La", 0.7592, 0.7998, 0.6109], ["O", 0.7603, 0.9203, 0.894], ["La", 0.8578, 0.9232, 0.7186], ["O", 0.1831, 0.5743, 0.6695], ["O", 0.1548, 0.0537, 0.865], ["O", 0.0186, 0.0602, 0.4692], ["O", 0.7513, 0.2284, 0.4738], ["La", 0.4591, 0.4039, 0.6023], ["O", 0.7228, 0.5249, 0.9531], ["O", 0.8974, 0.3328, 0.7915], ["La", 0.092, 0.9382, 0.5277], ["La", 0.6511, 0.5766, 0.5206], ["La", 0.3515, 0.0654, 0.6184], ["O", 0.377, 0.8838, 0.4439], ["O", 0.1996, 0.8192, 0.7069], ["La", 0.3902, 0.7787, 0.5565], ["O", 0.543, 0.1827, 0.6052], ["O", 0.8663, 0.4538, 0.5259], ["O", 0.005, 0.6946, 0.9595], ["O", 0.1558, 0.7536, 0.5629], ["O", 0.3792, 0.4684, 0.7673], ["O", 0.1244, 0.3316, 0.8704], ["O", 0.89, 0.3708, 0.433], ["O", 0.5327, 0.7411, 0.9447], ["O", 0.4713, 0.5344, 0.8572], ["La", 0.6329, 0.5221, 0.7059], ["O", 0.1432, 0.6229, 0.8059], ["La", 0.7425, 0.9134, 0.8213], ["O", 0.4667, 0.6815, 0.734], ["O", 0.372, 0.3799, 0.4324], ["La", 0.3866, 0.2898, 0.7295], ["La", 0.4104, 0.0546, 0.8242], ["O", 0.0324, 0.3254, 0.6226], ["La", 0.9671, 0.279, 0.5027], ["O", 0.9262, 0.8096, 0.7847], ["La", 0.202, 0.0208, 0.7211], ["La", 0.1311, 0.7802, 0.6385], ["La", 0.1283, 0.8431, 0.8228], ["La", 0.061, 0.1877, 0.8183], ["O", 0.0092, 0.078, 0.7528], ["O", 0.2817, 0.3034, 0.6278], ["O", 0.7395, 0.7022, 0.8418], ["La", 0.9891, 0.621, 0.5256], ["O", 0.369, 0.871, 0.9797], ["O", 0.6066, 0.7531, 0.5568], ["O", 0.8779, 0.6275, 0.5878], ["O", 0.6659, 0.8796, 0.7516], ["O", 0.3514, 0.2773, 0.5436], ["Sc", 0.1746, 0.2966, 0.5755], ["La", 0.2974, 0.4199, 0.8321], ["La", 0.6523, 0.1914, 0.5416], ["O", 0.7856, 0.6893, 0.4764], ["O", 0.8801, 0.876, 0.9857], ["La", 0.7974, 0.7159, 0.9116], ["O", 0.5377, 0.2254, 0.9572], ["O", 0.4028, 0.2905, 0.8791], ["La", 0.288, 0.4944, 0.4964], ["O", 0.4097, 0.5603, 0.5504], ["O", 0.2797, 0.9385, 0.7828], ["O", 0.4903, 0.077, 0.4749], ["O", 0.0974, 0.1499, 0.5522], ["O", 0.0628, 0.5096, 0.4632], ["La", 0.6392, 0.1765, 0.6731], ["O", 0.5161, 0.8485, 0.843], ["La", 0.9308, 0.2795, 0.7208], ["O", 0.1537, 0.0178, 0.6435], ["O", 0.3755, 0.8535, 0.6234], ["O", 0.1465, 0.311, 0.7142], ["La", 0.8409, 0.421, 0.6025]]}, "structure_after_r2scan": {"lattice_angstrom": [[10.88, 0.0, 0.0], [0.0, 10.88, 0.0], [0.0, 0.0, 31.97]], "sites_fractional": [["Si", 0.9788, 0.9895, 0.425], ["Si", 0.263, 0.2703, 0.4189], ["Si", 0.9895, 0.4768, 0.4193], ["Si", 0.2771, 0.7701, 0.4322], ["Si", 0.4719, 0.9953, 0.4326], ["Si", 0.7707, 0.2682, 0.4242], ["Si", 0.4781, 0.4816, 0.4212], ["Si", 0.7905, 0.7642, 0.4317], ["Si", 0.1251, 0.3736, 0.3764], ["Si", 0.375, 0.1212, 0.3823], ["Si", 0.1292, 0.8754, 0.3877], ["Si", 0.3745, 0.6326, 0.3834], ["Si", 0.6265, 0.3751, 0.3833], ["Si", 0.8695, 0.1225, 0.3814], ["Si", 0.6284, 0.8776, 0.3935], ["Si", 0.8789, 0.6282, 0.3828], ["Si", 0.9968, 0.2447, 0.3385], ["Si", 0.2474, 0.9975, 0.3408], ["Si", 0.006, 0.7526, 0.3413], ["Si", 0.253, 0.5061, 0.3391], ["Si", 0.5014, 0.2489, 0.3405], ["Si", 0.7431, 0.995, 0.3419], ["Si", 0.5064, 0.7564, 0.3432], ["Si", 0.7508, 0.5026, 0.3406], ["Si", 0.125, 0.125, 0.2978], ["Si", 0.375, 0.375, 0.2978], ["Si", 0.125, 0.625, 0.2978], ["Si", 0.375, 0.875, 0.2978], ["Si", 0.625, 0.125, 0.2978], ["Si", 0.875, 0.375, 0.2978], ["Si", 0.625, 0.625, 0.2978], ["Si", 0.875, 0.875, 0.2978], ["Si", 0.0, 0.0, 0.2552], ["Si", 0.25, 0.25, 0.2552], ["Si", 0.0, 0.5, 0.2552], ["Si", 0.25, 0.75, 0.2552], ["Si", 0.5, 0.0, 0.2552], ["Si", 0.75, 0.25, 0.2552], ["Si", 0.5, 0.5, 0.2552], ["Si", 0.75, 0.75, 0.2552], ["Si", 0.125, 0.375, 0.2127], ["Si", 0.375, 0.125, 0.2127], ["Si", 0.125, 0.875, 0.2127], ["Si", 0.375, 0.625, 0.2127], ["Si", 0.625, 0.375, 0.2127], ["Si", 0.875, 0.125, 0.2127], ["Si", 0.625, 0.875, 0.2127], ["Si", 0.875, 0.625, 0.2127], ["Si", 0.0, 0.25, 0.1702], ["Si", 0.25, 0.0, 0.1702], ["Si", 0.0, 0.75, 0.1702], ["Si", 0.25, 0.5, 0.1702], ["Si", 0.5, 0.25, 0.1702], ["Si", 0.75, 0.0, 0.1702], ["Si", 0.5, 0.75, 0.1702], ["Si", 0.75, 0.5, 0.1702], ["Si", 0.125, 0.125, 0.1276], ["Si", 0.375, 0.375, 0.1276], ["Si", 0.125, 0.625, 0.1276], ["Si", 0.375, 0.875, 0.1276], ["Si", 0.625, 0.125, 0.1276], ["Si", 0.875, 0.375, 0.1276], ["Si", 0.625, 0.625, 0.1276], ["Si", 0.875, 0.875, 0.1276], ["Si", 0.0059, 0.9975, 0.0864], ["Si", 0.247, 0.2492, 0.0839], ["Si", 0.9996, 0.5018, 0.0846], ["Si", 0.2533, 0.7438, 0.0845], ["Si", 0.4987, 0.0013, 0.0833], ["Si", 0.7504, 0.2488, 0.0858], ["Si", 0.5012, 0.503, 0.0843], ["Si", 0.7414, 0.7538, 0.084], ["Si", 0.1256, 0.3792, 0.0407], ["Si", 0.3642, 0.1167, 0.0402], ["Si", 0.1219, 0.8639, 0.0436], ["Si", 0.3815, 0.6274, 0.0384], ["Si", 0.6234, 0.3717, 0.0432], ["Si", 0.8847, 0.1273, 0.0459], ["Si", 0.6218, 0.8811, 0.0373], ["Si", 0.8631, 0.6216, 0.0439], ["Si", 0.9812, 0.2692, 0.0003], ["Si", 0.2534, 0.9666, 0.9982], ["Si", 0.9687, 0.7638, 0.0034], ["Si", 0.2719, 0.4821, 0.9979], ["Si", 0.4773, 0.2646, 0.0031], ["Si", 0.7809, 0.994, 0.0024], ["Si", 0.4782, 0.7756, 0.9922], ["Si", 0.7642, 0.4766, 0.9993], ["La", 0.6284, 0.1122, 0.9049], ["La", 0.5225, 0.857, 0.6951], ["O", 0.769, 0.0765, 0.9607], ["La", 0.9423, 0.0811, 0.6171], ["O", 0.7624, 0.3816, 0.6732], ["Sc", 0.4166, 0.8382, 0.8976], ["O", 0.1078, 0.4306, 0.5421], ["O", 0.4155, 0.0221, 0.8989], ["Sc", 0.3194, 0.1352, 0.5052], ["La", 0.9609, 0.003, 0.9154], ["O", 0.5845, 0.2714, 0.7413], ["O", 0.818, 0.2146, 0.5687], ["O", 0.2737, 0.2267, 0.7935], ["O", 0.906, 0.9318, 0.5677], ["O", 0.6495, 0.7007, 0.668], ["O", 0.3992, 0.086, 0.6918], ["La", 0.1167, 0.6381, 0.9036], ["O", 0.8911, 0.8745, 0.4421], ["O", 0.2914, 0.9922, 0.5422], ["O", 0.2352, 0.5253, 0.9514], ["La", 0.8928, 0.3516, 0.9047], ["O", 0.9179, 0.8614, 0.6534], ["O", 0.6269, 0.4034, 0.5643], ["O", 0.2553, 0.7797, 0.879], ["La", 0.2386, 0.1858, 0.9172], ["O", 0.678, 0.3345, 0.8826], ["O", 0.1745, 0.0131, 0.9588], ["O", 0.8855, 0.1573, 0.8704], ["O", 0.2107, 0.2386, 0.4658], ["O", 0.636, 0.9705, 0.6462], ["La", 0.8819, 0.6008, 0.8089], ["O", 0.6071, 0.1076, 0.8291], ["La", 0.5215, 0.6506, 0.8073], ["Sc", 0.1495, 0.405, 0.6607], ["La", 0.6773, 0.3059, 0.8059], ["O", 0.3749, 0.3713, 0.9869], ["O", 0.873, 0.3732, 0.9866], ["O", 0.9812, 0.8128, 0.8812], ["O", 0.0248, 0.2237, 0.9541], ["O", 0.5045, 0.5284, 0.4684], ["La", 0.2394, 0.6425, 0.7383], ["O", 0.9163, 0.5524, 0.88], ["O", 0.2411, 0.7088, 0.477], ["O", 0.6847, 0.5258, 0.778], ["O", 0.8378, 0.1187, 0.6829], ["La", 0.5181, 0.4356, 0.9171], ["O", 0.4631, 0.419, 0.6749], ["La", 0.7406, 0.8068, 0.6087], ["O", 0.7462, 0.9225, 0.8938], ["La", 0.8732, 0.9177, 0.7206], ["O", 0.1648, 0.5838, 0.6711], ["O", 0.1393, 0.0572, 0.8654], ["O", 0.019, 0.0606, 0.4674], ["O", 0.7446, 0.2248, 0.4721], ["La", 0.4438, 0.4052, 0.6027], ["O", 0.715, 0.5232, 0.954], ["O", 0.8848, 0.3345, 0.7882], ["La", 0.0714, 0.938, 0.5275], ["La", 0.6425, 0.5854, 0.522], ["La", 0.3411, 0.0626, 0.6187], ["O", 0.3743, 0.8829, 0.4444], ["O", 0.1389, 0.8247, 0.714], ["La", 0.3654, 0.7751, 0.5561], ["O", 0.5259, 0.1949, 0.6054], ["O", 0.8553, 0.4466, 0.5236], ["O", 0.9987, 0.6966, 0.9597], ["O", 0.1305, 0.753, 0.5634], ["O", 0.3682, 0.4788, 0.7709], ["O", 0.1064, 0.3362, 0.8721], ["O", 0.8865, 0.3681, 0.4315], ["O", 0.5247, 0.7402, 0.9449], ["O", 0.4425, 0.5417, 0.8619], ["La", 0.6202, 0.5227, 0.7063], ["O", 0.1266, 0.6271, 0.8064], ["La", 0.7151, 0.9094, 0.8206], ["O", 0.447, 0.6985, 0.7373], ["O", 0.3676, 0.3773, 0.4315], ["La", 0.3709, 0.3004, 0.7298], ["La", 0.3908, 0.0606, 0.8262], ["O", 0.0173, 0.3292, 0.6259], ["La", 0.957, 0.2764, 0.5019], ["O", 0.9053, 0.809, 0.7871], ["La", 0.1943, 0.0259, 0.7221], ["La", 0.1194, 0.7866, 0.6396], ["La", 0.1122, 0.8455, 0.8222], ["La", 0.044, 0.1932, 0.8188], ["O", 0.0026, 0.0832, 0.7534], ["O", 0.2668, 0.3015, 0.628], ["O", 0.7195, 0.6981, 0.8438], ["La", 0.9749, 0.616, 0.5248], ["O", 0.362, 0.8709, 0.9805], ["O", 0.5802, 0.7553, 0.5573], ["O", 0.833, 0.6259, 0.5801], ["O", 0.6713, 0.9134, 0.7457], ["O", 0.334, 0.2756, 0.5433], ["Sc", 0.159, 0.2934, 0.5767], ["La", 0.2796, 0.4206, 0.8336], ["La", 0.635, 0.2021, 0.5396], ["O", 0.7804, 0.6918, 0.4758], ["O", 0.8747, 0.878, 0.9862], ["La", 0.7856, 0.7179, 0.9124], ["O", 0.532, 0.2301, 0.9578], ["O", 0.387, 0.2902, 0.8799], ["La", 0.2766, 0.4836, 0.4969], ["O", 0.3844, 0.5583, 0.5519], ["O", 0.2687, 0.9412, 0.7835], ["O", 0.4808, 0.0791, 0.4759], ["O", 0.0787, 0.1487, 0.5531], ["O", 0.0576, 0.5064, 0.4632], ["La", 0.6252, 0.171, 0.6726], ["O", 0.5004, 0.8484, 0.8411], ["La", 0.9208, 0.2809, 0.7174], ["O", 0.1408, 0.0239, 0.6451], ["O", 0.3417, 0.8478, 0.6251], ["O", 0.1359, 0.3252, 0.7144], ["La", 0.8253, 0.4183, 0.6011]]}, "definitions": "The barrier for holes is the channel's valence edge less the insulator's, and that for electrons is the insulator's conduction edge less the channel's. By our own rule, the glass's valence edge passes over one filled level for every 20 anions, which in oxides usually puts it 0.2 to 0.7 eV under the highest, and with nitrogen can put it further. Its conduction edge passes over up to as many empty levels that are spread over fewer than ten atoms.", "run_times": ["r²SCAN and HSE06 on the channel's crystal in our DFT code (8 atoms): 26 s on 16 vCPUs (Intel Xeon).", "melt, quench and vibrations of the glass with PET-MAD, 6 runs (95 atoms): 1,626 to 1,825 s each on 4 vCPUs (AMD EPYC).", "r²SCAN relaxation of the glass in our DFT code, 6 runs (95 atoms): 167 to 710 s each on 16 vCPUs (AMD EPYC, Intel Xeon).", "levels of the glass in our DFT code, once with HSE06 and twice with dielectric-dependent PBE0, 6 runs (95 atoms): 281 to 521 s each on 16 vCPUs (AMD EPYC).", "melt and quench of the insulator on the channel with PET-MAD, 10 runs (204 atoms): 516 to 939 s each on 16 vCPUs (AMD EPYC, Intel Xeon).", "r²SCAN relaxation of the stack in our DFT code, 10 runs (204 atoms): 164 to 266 s each on 16 vCPUs (AMD EPYC, Intel Xeon)."]}